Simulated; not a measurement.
{"formula": "Pd2Au6Bi", "space_group": "C2/m", "property": "relaxed structure and formation energy", "method": {"name": "r²SCAN", "program": "dft", "known_error": "On alloys and other crystals with few anions or none in our tests, it missed measured formation enthalpies by 0.05 eV per atom and volumes by 1.5% on average. Its competing phases and elements may have used any of our builds. Put on one zero, their energies agreed within 0.13 meV per atom in nine of ten, but about one magnetic run in fifty ended in another state."}, "notes": ["A learned potential took the relaxation's first steps, and DFT finished it. No distortion of lower symmetry was looked for, except any that an order of spins or orbitals brings, so the crystal may be unstable against one.", "The values with spin–orbit coupling rest on a further run, with no atom moved. All the others leave it out. In our tests on four compounds of Pb, formation energies lay 0.12 eV per atom below measured enthalpies on average without the coupling, and 0.03 below with it.", "The hull is built from a list of measured and predicted phases of these elements, in the same method. Most of those were relaxed by a learned potential and then loosely by DFT, which in a few left the potential's cell as it was.", "In our tests the cohesive energies of 22 transition metals missed by 0.4 eV per atom on average, and a compound carries its elements' errors in proportion.", "Without spin–orbit coupling, which lowers free atoms of Tl, Pb, Bi and Po, the cohesive energy is too high.", "The states at the Fermi level are averaged over about 0.1 eV.", "A label such as Au1 counts that element's sites, in the structure's order.", "The formation energy is relative to fcc Pd (ferromagnetic in r²SCAN, unlike the real metal; the moments lower that metal by about 10 meV per Pd atom), fcc Au and rhombohedral Bi.", "Our list of phases has no other structure of this formula, so none was compared."], "values": {"formation_energy_eV_per_atom": -0.047, "energy_above_hull_meV_per_atom": 62, "cohesive_energy_eV_per_atom": 3.49, "band_gap_eV": 0.0, "states_at_fermi_level_per_eV_per_atom": 0.32, "unenhanced_sommerfeld_coefficient_mJ_per_K2_per_mol_of_atoms": 0.76, "density_g_per_cm3": 16.43, "volume_Å3_per_atom": 18.01, "magnetic_order": "none", "formation_energy_with_spin_orbit_eV_per_atom": -0.02, "band_gap_with_spin_orbit_eV": 0.0, "states_at_fermi_level_with_spin_orbit_per_eV_per_atom": 0.35, "dimensions_of_bonding": 3, "is_polar": false, "nearest_neighbours_Å": {"Au–Au": 2.8, "Pd–Bi": 2.84}, "neighbours": {"Pd": "2 Bi at 2.84 Å, 9 Au at 2.85 to 3.15 Å and 1 Pd at 2.94 Å [cuboctahedron]", "Au1": "7 Au (1 at 2.82, 4 at 2.90 and 2 at 3.01 Å), 4 Pd (2 at 2.85 and 2 at 2.97 Å) and 1 Bi at 3.05 Å [cuboctahedron]", "Au2": "8 Au (2 at 2.80, 2 at 2.89 and 4 at 2.90 Å), 3 Pd (1 at 2.90 and 2 at 3.15 Å) and 1 Bi at 3.07 Å [cuboctahedron]", "Au3": "8 Au (4 at 2.89, 2 at 2.90 and 2 at 3.01 Å), 2 Pd at 2.94 and 2.99 Å and 2 Bi at 3.06 Å [cuboctahedron]", "Bi": "4 Pd at 2.84 Å and 8 Au (2 at 3.05, 4 at 3.06 and 2 at 3.07 Å) [cuboctahedron]"}, "lowest_mixture_of_other_formulas": [{"formula": "PdAu5", "space_group": "Cmmm", "share_of_atoms": 0.444, "formation_energy_eV_per_atom": -0.064, "structure_is_from": "Alexandria"}, {"formula": "PdAu8", "space_group": "I4/mmm", "share_of_atoms": 0.333, "formation_energy_eV_per_atom": -0.044, "structure_is_from": "OQMD"}, {"formula": "PdBi", "space_group": "P6_3/mmc", "share_of_atoms": 0.222, "formation_energy_eV_per_atom": -0.298, "structure_is_from": "the Materials Project"}], "energy_above_that_mixture_meV_per_atom": 62}, "structure": {"cell": {"a": 12.973, "b": 4.166, "c": 6.385, "beta": 110.08}, "sites": [["Pd", "4i", 0.4522, 0, 0.6781], ["Au", "4i", 0.1095, 0, 0.6469], ["Au", "4i", 0.2336, 0, 0.3449], ["Au", "4i", 0.3254, 0, 0.9903], ["Bi", "2a", 0, 0, 0]], "relaxed_in": "r²SCAN", "before_relaxation": {"source": "a calculated one from the Alexandria database", "space_group": "C2/m", "cell": {"a": 13.02, "b": 4.247, "c": 6.415, "beta": 110.06}, "sites": [["Pd", "4i", 0.4524, 0, 0.6769], ["Au", "4i", 0.1098, 0, 0.6479], ["Au", "4i", 0.2333, 0, 0.3443], ["Au", "4i", 0.3255, 0, 0.9899], ["Bi", "2a", 0, 0, 0]]}}, "notes_on_the_results": {"notes": ["No lower state came from starting with parallel spins."]}, "run_times": {"relaxation_and_ground_state": ["The learned potential PET-MAD, first guess at the structure, which DFT may not use (9 atoms): 14 s on 4 vCPUs (AMD EPYC).", "r²SCAN single point, 2 runs (9 atoms): 10 s (225 k-points, light settings) and 13 s (72 k-points, spin-polarised) on 4 vCPUs (AMD EPYC).", "r²SCAN single point, 3 runs (9 atoms): from 6 s (225 k-points, spin-polarised, light settings) to 11 s (576 k-points) on 16 vCPUs (AMD EPYC), summing to 26 s.", "r²SCAN relaxation, 2 runs (9 atoms): 14 s (225 k-points, 7 steps) and 18 s (576 k-points, 5 steps) on 16 vCPUs (AMD EPYC).", "r²SCAN single point with band energies (9 atoms, 270 k-points, bands at 348 k-points): 13 s on 16 vCPUs (AMD EPYC).", "r²SCAN single point with density of states (9 atoms, 135 k-points, 1,080-point k-mesh for the density of states): 14 s on 16 vCPUs (AMD EPYC).", "r²SCAN+SOC single point with density of states (9 atoms, 135 k-points, 1,080-point k-mesh for the density of states): 31 s on 16 vCPUs (AMD EPYC).", "Together these used 33 vCPU-minutes."]}}